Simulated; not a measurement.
{"formula": "CdZnS2", "space_group": "Pmc2_1", "property": "point defect", "of": {"defect": "S vacancy", "site": ["S", "2a", 0, 0.1803, 0.3903]}, "method": {"name": "HSE06 supercell at one k-point, with the atoms held where r²SCAN left them after a search in PBEsol, and corrected for its size", "program": "VASP 6.6.1, with our DFT code for the band gap and the permittivities, and pydefect 0.10.1 for the correction", "known_error": "Seven anion vacancies' levels were 0.5 eV from measured ones on average."}, "notes": ["The remaining notes are on the crystal's structure and ground state.", "The gap in r²SCAN is typically 20 to 30% too narrow, by our tests."], "caution": "Some of these results are doubtful; see the notes after them.", "structure": {"cell": {"a": 3.951, "b": 6.937, "c": 6.516}, "sites": [["Cd", "2a", 0, 0.1718, 0], ["Zn", "2b", 0.5, 0.338, 0.4961], ["S", "2a", 0, 0.1803, 0.3903], ["S", "2b", 0.5, 0.3533, 0.8548]], "relaxed_in": "r²SCAN", "starting_structure": "a calculated one from the Alexandria database"}, "values": {"host_band_gap_eV": 2.62, "stable_charges": [2, 0], "further_charges_may_be_stable": true, "transition_levels": [{"charges": "+2/0", "above_valence_band_eV": 1.36, "below_conduction_band_eV": 1.25}]}, "ground_state": {"method": "r²SCAN", "program": "our DFT code", "energy_above_hull_meV_per_atom": 13, "magnetic_order": "none"}, "notes_on_the_results": {"notes": ["Charges from +2 to 0 were calculated, in a supercell of 48 atoms whose images lie 9.5 Å apart. There, at one mean-value k-point, away from Γ, VASP relaxed eight defect structures with PBEsol, and then, with r²SCAN, the best at each charge that the defect held. A relaxation stops, often at its first step in the second functional, once it is predicted to gain under 4 meV more in the first or 8 meV in the second, and that gain is counted. One that runs out of steps may have up to 50 meV left. The size correction (after Kumagai and Oba) uses a static permittivity of 8.6 to 9.1 by axis. Of two sites it is on the one that is lowest at a charge of +2, by 0.14 eV in PBEsol. Its other charges were started only there, and on another site its levels may differ.", "VASP then ran HSE06 on three of the defect's structures and on the perfect cell, with the atoms held. Those are the states that were stable in r²SCAN or might become so, and the hybrid hasn't tested any other charge. The valence-band top is the perfect cell's highest level, moved by r²SCAN's step from its k-point to the true top, and the gap of 2.6 eV is HSE06's by our DFT code.", "As the Fermi level rises through the gap, the defect's charge goes from +2 to 0. (+2/0) lies 1.36 eV above the valence-band top and 1.25 eV below the conduction-band bottom. It takes more than one electron at once (negative U), and there the charge +1 lies 0.36 eV higher. No negative state was found to be stable in the gap.", "Counting from the valence-band top, the study from r²SCAN's energies, in the same gap, has (+2/0) at 1.26 eV.", "At a charge of +2, its 2 nearest Zn (at first 2.36 Å away) move about 0.65 Å outwards, and its 2 nearest Cd (at first 2.54 Å away) move about 0.65 Å outwards. At a charge of 0, its 2 nearest Zn (at first 2.36 Å away) move about 0.4 Å outwards, and its 2 nearest Cd (at first 2.54 Å away) move about 0.65 Å inwards.", "No run was made at a negative charge, since the search stops where PBEsol shows no level of the defect's own for more electrons, so such a state isn't ruled out.", "HSE06 often makes so wide a gap too narrow, by a few tenths of an eV or, in the widest, by over 2 eV, so levels may lie further from one edge or both than is given, and one just inside the true gap may be missed.", "Another form of this crystal is 5 meV per atom lower, so this one may be unstable to a distortion that this supercell can't hold."]}, "run_times": {"this_property": ["Our DFT code, r²SCAN single point (8 atoms, 54 k-points): 10 s on 4 vCPUs (AMD EPYC).", "Our DFT code, HSE06 single point (8 atoms, 54 k-points): 39 s on 16 vCPUs (AMD EPYC).", "Our DFT code, r²SCAN single point with band energies (8 atoms, 108 k-points, bands at 4 k-points): 12 s on 4 vCPUs (AMD EPYC).", "Our DFT code, r²SCAN DFPT Γ-point phonons, permittivity and Born charges with their ground state (8 atoms, 90 k-points, further k-points of its own for the field's response): 36 s on 16 vCPUs (AMD EPYC).", "pydefect, finite-size charge corrections, 9 runs: 2 to 3 s each on 4 vCPUs, summing to 19 s.", "Its runs, timed or not, include those on the perfect crystal, and the semilocal search for the defect's structures."]}}